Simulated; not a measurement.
{"series": "Crystals of In with 1 ligand bound by 1 N, 3 ligands bound by 1 O", "what_changes": "the ligands, or the crystal's form", "about": "These values are gathered from the members' own records, and the series may have further members that aren't given here. A pair of members is compared in the methods that have both. The methods disagree on it if two put it in opposite orders, each by more than any stated margin, and it's otherwise too close to tell if one is within that margin. Signs are counted likewise. A percentage is null where the mean size is within the margin. Agreement between methods doesn't show that they're right.", "quantities": [{"quantity": "the static energy of sublimation, in kJ/mol", "methods_and_checks": ["Plane-wave PAW DFT in VASP 6.6.1, at 520 eV, without spin–orbit coupling. rev-vdW-DF2 relaxed the crystal, with its cell and in its starting symmetry unless a mode at Γ proved clearly unstable, and the free molecule. r²SCAN-D4, r²SCAN+rVV10 and, in all but the dearest crystals, PBE0-D4 are single points on those structures. The compound is taken to stay this crystal and to evaporate whole: melting, other crystal forms, the loss of a ligand and decomposition weren't calculated, so a value doesn't show that it can be sublimed. In a check against measurements, rev-vdW-DF2 met our marks for enthalpies and temperatures, but missed our mark for changes between like compounds. They're mostly halides, carbonyls, cyclopentadienyls and β-diketonates, with no amide or alkoxide. Some vibrations, single points and gases' shapes were redone after its first scores. On 69 measured crystals the enthalpy's mean error was 13% in rev-vdW-DF2, 13% in r²SCAN-D4, 19% in r²SCAN+rVV10 and 11% in PBE0-D4, with biases of +8%, +3%, +17% and +3%. Part of that is the measurements', as two of one compound differ by 13% on average, in the 39 that have several. In rev-vdW-DF2 the change between 92 like pairs was off by 14 kJ/mol (81% of its mean size), with the right sign in 40 of the 53 changes of 10 kJ/mol or more. On 29, the kelvins at which a measured pressure is reached were off by 8%, 12%, 8% and 12%, in that order of methods, and the pressures by a mean 1.0, 1.6, 1.0 and 1.7 powers of ten. For the 16 metal-organics, hypothetical packings included, log10 of the calculated pressure over the measured one averaged +1.2, +1.9, +0.1 and +2.4, and 9 M(acac)3's entropies of sublimation were 12 to 20% too high, which r²SCAN+rVV10's high enthalpies offset. Hypothetical packings were off by 24% in 25 enthalpies and 15% in 6 temperatures, in rev-vdW-DF2. The worst temperature, ZrBr4's, was off by -44%."], "members": [{"member": "In(OtBu)3(C2H7N) (OtBu is CC(C)(C)[O-]; C2H7N is CNC) in P2_1/c, hypothetical, packed as its analogue in COD 4000052", "note": "In is larger than Ga, and has few and small ligands here, so the real compound may well form bridges, and be far less volatile.", "rev-vdW-DF2": 127.5, "r²SCAN-D4": 115.4, "r²SCAN+rVV10": 130.3, "PBE0-D4": 113.7}, {"member": "In(C6H13O)3(C7H10N2) (C6H13O is CCC(C)([O-])CC; C7H10N2 is CN(C)c1ccncc1) in P2_1/c, COD 4116170", "rev-vdW-DF2": 202.2, "r²SCAN-D4": 181.8, "r²SCAN+rVV10": 208.5, "PBE0-D4": 169.9}, {"member": "In(C9H19N)(C3HF6O)3 (C9H19N is CC1(C)CCCC(C)(C)N1; C3HF6O is [O-]C(C(F)(F)F)C(F)(F)F) in P2_1/c, COD 4322264", "note": "Free In(C9H19N)(C3HF6O)3 has 3 modes under 15 cm⁻¹ in size. Unless it's only a group's turning, such a mode swings too far in the harmonic model, and each may overstate the pressure two to four times.", "rev-vdW-DF2": 140.9, "r²SCAN-D4": 131.0, "r²SCAN+rVV10": 162.8, "PBE0-D4": 117.1}], "agreement": {"margin": 2.0, "all methods": {"on_each_member's_sign": {"agree": 3, "disagree": 0}, "on_each_pair's_order": {"agree": 3, "disagree": 0}}, "r²SCAN-D4 against rev-vdW-DF2": {"on_each_member's_sign": {"agree": 3, "disagree": 0}, "on_each_pair's_order": {"agree": 3, "disagree": 0}, "mean_difference": -14.1, "mean_absolute_difference_as_percent_of_the_mean_size": 9.0, "mean_absolute_difference_in_changes_between_members_as_percent_of_their_mean_size": 14.1}, "r²SCAN+rVV10 against rev-vdW-DF2": {"on_each_member's_sign": {"agree": 3, "disagree": 0}, "on_each_pair's_order": {"agree": 3, "disagree": 0}, "mean_difference": 10.3, "mean_absolute_difference_as_percent_of_the_mean_size": 6.6, "mean_absolute_difference_in_changes_between_members_as_percent_of_their_mean_size": 25.6}, "PBE0-D4 against rev-vdW-DF2": {"on_each_member's_sign": {"agree": 3, "disagree": 0}, "on_each_pair's_order": {"agree": 3, "disagree": 0}, "mean_difference": -23.3, "mean_absolute_difference_as_percent_of_the_mean_size": 14.9, "mean_absolute_difference_in_changes_between_members_as_percent_of_their_mean_size": 24.8}}}]}